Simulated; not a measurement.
{"formula": "YOF", "space_group": "P4/nmm", "property": "point defect", "of": {"defect": "S on F's site"}, "method": {"name": "HSE06 supercell at one k-point, with the atoms held where r²SCAN left them after a search in PBEsol, and corrected for its size", "program": "VASP 6.6.1, with our DFT code for the band gap and the permittivities, and pydefect 0.10.1 for the correction", "known_error": "Only two deep acceptors' levels were checked, which were 0.06 and 0.13 eV deeper than measured."}, "notes": ["Charges from +3 to −1 were calculated, in a supercell of 60 atoms whose images lie 10.2 Å apart. There, at one mean-value k-point, away from Γ, VASP relaxed 15 defect structures with PBEsol, and then, with r²SCAN, the best at each charge that the defect held. A relaxation stops, often at its first step in the second functional, once it is predicted to gain under 4 meV more in the first or 8 meV in the second, and that gain is counted. One that runs out of steps may have up to 50 meV left. The size correction (after Kumagai and Oba) uses a static permittivity of 9.2 to 15.8 by axis.", "Only the nearest neighbours are listed, so longer bonds may be left out.", "The remaining notes are on the crystal's structure and ground state.", "A real form can lie above another if it is made at high pressure or temperature. DFT can also misrank two forms, as r²SCAN puts rutile above anatase, and hcp Co above bcc.", "The gap in r²SCAN is typically 20 to 30% too narrow, by our tests."], "caution": "Some of these results are doubtful; see the notes after them.", "structure": {"origin_choice": 2, "cell": {"a": 3.833, "c": 5.45}, "sites": [["Y", "2c", 0.25, 0.25, 0.2113], ["O", "2a", 0.75, 0.25, 0], ["F", "2b", 0.75, 0.25, 0.5]], "relaxed_in": "r²SCAN", "starting_structure": "a calculated one from the Materials Project"}, "values": {"host_band_gap_eV": 6.64, "stable_charges": [2, 1, -1], "transition_levels": [{"charges": "+2/+1", "above_valence_band_eV": 0.67, "below_conduction_band_eV": 5.97}, {"charges": "+1/-1", "above_valence_band_eV": 2.1, "below_conduction_band_eV": 4.53}]}, "ground_state": {"method": "r²SCAN", "program": "our DFT code", "energy_above_hull_meV_per_atom": 17, "magnetic_order": "none"}, "notes_on_the_results": {"notes": ["VASP then ran HSE06 on five of the defect's structures and on the perfect cell, with the atoms held. Those are the states that were stable in r²SCAN or might become so, and the hybrid hasn't tested any other charge. The valence-band top is the perfect cell's highest level, moved by r²SCAN's step from its k-point to the true top, and the gap of 6.6 eV is HSE06's by our DFT code.", "As the Fermi level rises through the gap, the defect's charge goes from +2 to +1, then −1. (+2/+1) lies 0.67 eV above the valence-band top and 5.97 eV below the conduction-band bottom. (+1/−1) lies 2.10 eV above the valence-band top and 4.53 eV below the conduction-band bottom. It takes more than one electron at once (negative U), and there the charge 0 lies 0.48 eV higher.", "Counting from the valence-band top, the study from r²SCAN's energies, in the same gap, has (+3/+2) at 0.12 eV; (+2/+1) at 0.84 eV; (+1/−1) at 2.03 eV.", "At a charge of −1, it has 4 Y at 2.59 Å, 2 O at 2.89 Å and 4 F at 3.03 Å, where F had 4 Y at 2.48 Å, 4 F at 2.71 Å and 2 O at 2.73 Å. At a charge of +1, it has 2 O at 1.69 to 2.80 Å and 2 Y at 2.68 Å, where F had 4 Y at 2.48 Å, 4 F at 2.71 Å and 2 O at 2.73 Å, and one O atom has moved 1.0 Å towards the defect's site. At a charge of +2, with one unpaired electron and 72% of the atoms' spin on one S and one O, it has 2 O at 1.60 to 2.69 Å and 2 F at 2.87 Å, where F had 4 Y at 2.48 Å, 4 F at 2.71 Å and 2 O at 2.73 Å, and one O atom has moved 1.1 Å towards the defect's site.", "At a charge of +3, HSE06 leaves a force of 1.3 eV/Å, net of any in the perfect cell, on an atom of a localised state that misses being stable by 0.15 eV, so that state might gain up to some tenths of an eV by relaxing.", "In the study in r²SCAN, the last hole at a charge of +2 is bound hardly more deeply, if at all, than one that traps itself in the perfect crystal, which gains 0.90 eV with its self-interaction avoided. So it may belong or pass to the host, and that charge may not be stable. HSE06 often makes so wide a gap too narrow, by a few tenths of an eV or, in the widest, by over 2 eV, so levels may lie further from one edge or both than is given, and one just inside the true gap may be missed.", "The remaining notes are on the crystal's structure and ground state.", "The crystal lies 17 meV per atom above another structure of this formula, a measured one (COD 2106385) in space group R-3m."]}, "run_times": {"this_property": ["Our DFT code, r²SCAN single point (6 atoms, 108 k-points): 4 s on 4 vCPUs (AMD EPYC).", "Our DFT code, HSE06 single point with band energies (6 atoms, 64 k-points, bands at 4 k-points): 15 s on 16 vCPUs (AMD EPYC).", "Our DFT code, r²SCAN single point with band energies (6 atoms, 216 k-points, bands at 4 k-points): 5 s on 4 vCPUs (AMD EPYC).", "Our DFT code, r²SCAN DFPT Γ-point phonons, permittivity and Born charges with their ground state (6 atoms, 108 k-points, 108-point k-mesh for the density and further k-points of its own for the field's response): 17 s on 4 vCPUs (AMD EPYC).", "pydefect, finite-size charge corrections, 20 runs: 2 to 3 s each on 4 vCPUs, summing to 41 s.", "Its runs, timed or not, include those on the perfect crystal, and the semilocal search for the defect's structures."]}}